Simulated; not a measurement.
{"material": "amorphous SiO₂/largely crystalline HfO₂ with an oxide layer of 75% Na and 25% Sn", "family": "dipole layers between amorphous silica and largely crystalline hafnia", "design": {"dopant": "Sn", "codopant": "Na", "share": 75}, "added_cations_1e14_per_cm2": {"Na": 5.44, "Sn": 1.81}, "method": "Learned potentials made this structure. NEP89 quenched the two films, and PET-MAD relaxed them, and then, with every mass set to 25 u, melted the middle of the stack at 5000 K, held it at 3200 K for 4.5 ps, cooled it to 1400 K in 9 ps and then to 100 K, and relaxed it. r²SCAN at 500 eV (PAW, Γ point, dipole correction) then relaxed it for up to 12 steps, towards 0.12 eV/Å. Atoms tagged 0 stayed where the potentials put them, and those tagged 2 moved as one body. The undoped stacks' and crystalline oxides' values were calculated beforehand in the DFT code, with the same PAW files. A threshold shift is the vacuum step of a blank, which is the same stack with a layer of HfO₂, less this stack's.", "check_against_measurements": "This method missed its check: for six elements, differences between mean shifts were 0.32 V off, where 0.25 was allowed and predicting no change gives 0.44. That supports a large change's direction, and not its size. The other quantities are unchecked. No measured shift was compared for Na. No measured shift was compared for Sn.", "limits": "There is no silicon channel, gate metal or fixed charge, and the layer was put at the interface by hand. The potentials have no explicit long-range electrostatics. PET-MAD's energies favour large dipoles more than r²SCAN's do, so it probably exaggerates differences between layers. The slab's free faces can set its gap. The melt's height is fixed by an assumed volume for each oxide, which the added thickness mostly repeats.", "note": "This is one small glass. Its step scatters from glass to glass by 0.6 to 1.2 V, depending on the layer, so only the mean of many is a prediction. A state's shares are as the DFT code divides it among the atoms, and another division would give other shares.", "zero_of_the_shifts": "The blank only adds HfO₂ to HfO₂, which should shift nothing, yet its vacuum step lies 0.26 ± 0.05 V from that of the stack with no layer, for an unknown cause. So the zero of these shifts is unsure by about that much, and those from the blank were mostly more negative than the measured ones.", "threshold_shift_of_all_cells_V": {"mean": -1.238, "standard_error": 0.077, "cells": 121, "mean_from_the_stack_with_no_layer": -0.966}, "r2SCAN": {"vacuum_step_hafnia_less_silica_eV": 0.16, "slab_gap_eV": 1.473, "highest_filled_state_shares": {"Si": 0.01, "O": 0.94, "Hf": 0.04, "Na": 0.01, "Sn": 0.0}, "lowest_empty_state_shares": {"Si": 0.04, "O": 0.56, "Hf": 0.02, "Na": 0.0, "Sn": 0.39}, "threshold_shift_V": -2.026, "largest_force_left_eV_per_angstrom": 0.06, "dopants": {"Na": {"effective_coordination_number": 4.59, "oxygen_bond_angstrom": 2.368, "share_of_its_oxygens_on_Si": 0.5, "share_of_its_oxygens_on_Hf": 0.68}, "Sn": {"effective_coordination_number": 3.62, "oxygen_bond_angstrom": 1.96, "share_of_its_oxygens_on_Si": 0.43, "share_of_its_oxygens_on_Hf": 0.43}}, "Si_O_Si_bridges": 44, "oxygens_on_one_Si": 8, "O_O_bonds": 0}, "structure_from_the_learned_potentials": {"cell_angstrom": [10.5, 10.5, 28.0], "elements": "Si O O O O Si O Si O O O O O O O O Si O O O O Si Si O Si Si Si Si O O O O O O O O O Si O O O Si Si O O O Si O Si Si Si Si O O Si O O O O O O O Si Si O O Si Si O Si O O O O O O O Hf O O O O O O Hf Hf Hf Hf Hf Hf Hf O O Hf Hf Hf Hf Hf Hf Hf Hf Hf Hf O O O O O Hf O O O Hf O O Hf O O O O O O O O O O O O O Hf O O Hf O O O O O Hf O O O O O Na Na O Na O O Sn O Sn O Na O Na Na O", "tags": "000001100110010111111111100010001000000110111110011101001001010011111110221112121112121112222121111112212212211121221112221222122211222211122112111111111111111", "positions_angstrom": [[9.438, 1.567, 7.174], [3.667, 6.087, 7.334], [10.252, 8.343, 5.554], [7.912, 2.169, 7.327], [0.241, 3.894, 8.455], [10.004, 9.358, 11.795], [5.971, 9.642, 15.675], [0.986, 3.529, 7.082], [6.335, 0.138, 7.089], [5.286, 3.866, 10.934], [3.546, 10.365, 11.737], [3.45, 8.221, 8.857], [4.907, 9.695, 5.197], [8.958, 2.437, 12.503], [9.073, 8.654, 8.053], [9.514, 4.483, 10.798], [8.393, 3.588, 11.548], [7.596, 2.855, 10.357], [1.215, 5.68, 10.122], [5.88, 10.086, 13.245], [1.326, 1.445, 10.936], [6.146, 7.533, 10.556], [6.242, 0.41, 14.698], [4.75, 4.814, 13.382], [10.343, 5.044, 9.511], [6.342, 1.71, 7.444], [2.511, 9.424, 8.267], [1.383, 8.343, 5.757], [9.069, 9.049, 12.985], [2.467, 2.821, 7.204], [5.47, 8.047, 7.137], [5.261, 2.635, 6.628], [7.322, 4.462, 12.446], [9.355, 0.16, 6.393], [1.267, 4.969, 6.408], [10.402, 2.577, 6.318], [9.43, 6.233, 8.794], [3.481, 10.419, 5.608], [10.253, 1.352, 8.568], [1.602, 10.115, 9.366], [5.44, 6.697, 9.353], [2.72, 5.62, 6.087], [5.176, 10.303, 11.816], [5.94, 6.516, 11.816], [5.712, 1.965, 8.913], [1.082, 9.652, 12.252], [1.311, 2.007, 14.531], [7.583, 8.795, 5.808], [6.082, 9.27, 6.273], [6.024, 2.491, 10.382], [2.079, 0.469, 12.038], [9.103, 7.702, 9.371], [2.229, 6.995, 5.323], [9.693, 10.453, 10.624], [9.071, 9.065, 6.464], [2.196, 9.582, 5.038], [2.997, 7.08, 12.392], [1.453, 8.596, 7.363], [3.56, 4.339, 5.42], [7.704, 7.739, 10.16], [3.37, 10.364, 7.249], [10.214, 7.992, 10.696], [4.518, 7.212, 8.146], [3.714, 2.834, 6.107], [10.343, 1.337, 14.344], [0.138, 6.055, 13.246], [8.941, 2.147, 14.109], [5.773, 4.898, 12.115], [7.662, 3.465, 17.23], [0.431, 0.651, 9.824], [5.683, 1.258, 11.345], [3.457, 1.497, 5.178], [0.306, 9.771, 20.935], [3.81, 1.997, 21.143], [9.162, 5.773, 18.865], [9.067, 3.602, 14.818], [4.174, 6.408, 17.764], [7.309, 0.525, 22.524], [5.556, 3.771, 19.25], [7.305, 9.771, 20.937], [3.543, 3.605, 17.16], [3.574, 8.722, 17.052], [2.122, 3.343, 19.351], [5.557, 6.932, 22.955], [7.39, 4.627, 18.764], [3.808, 0.523, 22.523], [8.971, 1.889, 17.825], [7.499, 9.824, 18.812], [2.118, 7.156, 17.43], [2.057, 8.362, 21.42], [9.058, 3.115, 21.439], [9.056, 4.489, 22.909], [2.059, 1.675, 22.959], [9.058, 7.117, 17.381], [5.558, 8.362, 21.419], [0.194, 9.819, 18.712], [10.478, 5.141, 15.027], [2.269, 2.075, 17.685], [5.621, 7.836, 16.961], [3.767, 4.711, 18.777], [3.609, 9.834, 18.792], [7.307, 5.782, 22.534], [3.807, 5.782, 22.534], [5.554, 8.902, 19.019], [9.057, 6.931, 22.955], [5.556, 9.736, 22.886], [9.095, 8.488, 19.265], [2.055, 4.489, 22.908], [5.558, 3.114, 21.44], [1.968, 5.813, 18.929], [7.625, 8.559, 17.188], [2.037, 8.489, 19.21], [0.307, 5.781, 22.533], [8.914, 6.409, 15.496], [3.805, 4.522, 20.954], [0.308, 0.525, 22.523], [1.828, 0.513, 18.922], [10.101, 0.369, 17.099], [2.283, 6.454, 15.372], [0.306, 4.523, 20.953], [5.557, 4.49, 22.908], [7.308, 4.524, 20.953], [0.317, 8.264, 17.219], [0.308, 2.0, 21.144], [9.06, 9.734, 22.888], [2.056, 6.931, 22.953], [0.332, 2.979, 17.482], [3.808, 7.245, 21.138], [0.306, 7.245, 21.136], [9.058, 8.361, 21.42], [6.865, 6.214, 17.609], [9.063, 3.312, 19.372], [2.059, 3.114, 21.439], [9.058, 1.674, 22.961], [7.307, 7.245, 21.137], [7.309, 2.0, 21.145], [2.06, 1.402, 15.803], [7.211, 0.88, 17.715], [0.33, 4.542, 18.773], [5.56, 1.674, 22.962], [2.058, 9.736, 22.888], [0.428, 5.668, 16.957], [1.344, 3.612, 14.524], [3.803, 9.77, 20.935], [5.626, 2.302, 17.18], [9.79, 9.733, 15.191], [2.254, 1.402, 13.327], [3.808, 3.185, 14.79], [9.12, 0.565, 19.378], [4.013, 0.957, 17.82], [3.779, 6.461, 14.129], [5.584, 9.007, 10.897], [1.178, 6.694, 11.788], [5.394, 7.005, 15.082], [7.166, 4.867, 15.443], [5.265, 1.622, 14.948], [7.284, 8.046, 13.947], [3.749, 10.486, 15.625], [7.807, 1.055, 14.561]]}, "structure_after_r2SCAN": {"cell_angstrom": [10.5, 10.5, 28.0], "elements": "Si O O O O Si O Si O O O O O O O O Si O O O O Si Si O Si Si Si Si O O O O O O O O O Si O O O Si Si O O O Si O Si Si Si Si O O Si O O O O O O O Si Si O O Si Si O Si O O O O O O O Hf O O O O O O Hf Hf Hf Hf Hf Hf Hf O O Hf Hf Hf Hf Hf Hf Hf Hf Hf Hf O O O O O Hf O O O Hf O O Hf O O O O O O O O O O O O O Hf O O Hf O O O O O Hf O O O O O Na Na O Na O O Sn O Sn O Na O Na Na O", "tags": "000001100110010111111111100010001000000110111110011101001001010011111110221112121112121112222121111112212212211121221112221222122211222211122112111111111111111", "positions_angstrom": [[9.438, 1.567, 7.174], [3.667, 6.087, 7.334], [10.252, 8.343, 5.554], [7.912, 2.169, 7.327], [0.241, 3.894, 8.455], [10.065, 9.328, 11.771], [6.084, 9.543, 15.608], [0.986, 3.529, 7.082], [6.335, 0.138, 7.089], [5.321, 3.828, 10.903], [3.606, 10.37, 11.615], [3.45, 8.221, 8.857], [4.907, 9.695, 5.197], [9.015, 2.376, 12.433], [9.073, 8.654, 8.053], [9.551, 4.473, 10.791], [8.439, 3.55, 11.518], [7.641, 2.847, 10.305], [1.244, 5.694, 10.087], [5.917, 10.012, 13.191], [1.357, 1.448, 10.909], [6.17, 7.497, 10.537], [6.331, 0.318, 14.643], [4.78, 4.759, 13.336], [10.359, 5.056, 9.508], [6.342, 1.71, 7.444], [2.511, 9.424, 8.267], [1.383, 8.343, 5.757], [9.171, 8.982, 12.981], [2.467, 2.821, 7.204], [5.47, 8.047, 7.137], [5.261, 2.635, 6.628], [7.358, 4.403, 12.419], [9.355, 0.16, 6.393], [1.267, 4.969, 6.408], [10.402, 2.577, 6.318], [9.43, 6.233, 8.794], [3.481, 10.419, 5.608], [10.253, 1.352, 8.568], [1.594, 10.12, 9.343], [5.454, 6.676, 9.326], [2.72, 5.62, 6.087], [5.23, 10.268, 11.77], [5.985, 6.461, 11.776], [5.715, 1.943, 8.906], [1.158, 9.622, 12.17], [1.398, 1.929, 14.484], [7.583, 8.795, 5.808], [6.082, 9.27, 6.273], [6.074, 2.464, 10.368], [2.145, 0.451, 11.975], [9.124, 7.7, 9.374], [2.229, 6.995, 5.323], [9.711, 10.448, 10.633], [9.071, 9.065, 6.464], [2.196, 9.582, 5.038], [3.076, 7.042, 12.373], [1.453, 8.596, 7.363], [3.56, 4.339, 5.42], [7.722, 7.724, 10.147], [3.37, 10.364, 7.249], [10.243, 7.991, 10.652], [4.518, 7.212, 8.146], [3.714, 2.834, 6.107], [10.43, 1.259, 14.262], [0.218, 5.958, 13.188], [9.026, 2.068, 14.04], [5.815, 4.851, 12.09], [7.791, 3.36, 17.168], [0.433, 0.655, 9.828], [5.793, 1.213, 11.319], [3.457, 1.497, 5.178], [0.429, 9.64, 20.872], [3.933, 1.866, 21.08], [9.279, 5.648, 18.818], [9.159, 3.517, 14.75], [4.294, 6.283, 17.704], [7.432, 0.394, 22.46], [5.675, 3.657, 19.174], [7.428, 9.639, 20.873], [3.638, 3.489, 17.096], [3.686, 8.6, 16.989], [2.242, 3.217, 19.282], [5.68, 6.8, 22.891], [7.512, 4.501, 18.711], [3.931, 0.392, 22.459], [9.088, 1.767, 17.771], [7.618, 9.705, 18.745], [2.229, 7.048, 17.4], [2.18, 8.231, 21.356], [9.181, 2.984, 21.376], [9.179, 4.358, 22.845], [2.182, 1.544, 22.896], [9.169, 7.002, 17.351], [5.68, 8.23, 21.356], [0.316, 9.694, 18.657], [10.576, 5.058, 15.0], [2.373, 1.95, 17.633], [5.731, 7.717, 16.936], [3.883, 4.582, 18.718], [3.725, 9.717, 18.731], [7.43, 5.65, 22.47], [3.93, 5.651, 22.47], [5.673, 8.784, 18.931], [9.18, 6.799, 22.891], [5.679, 9.605, 22.823], [9.21, 8.358, 19.189], [2.178, 4.358, 22.845], [5.681, 2.982, 21.377], [2.086, 5.691, 18.871], [7.742, 8.45, 17.111], [2.154, 8.364, 19.142], [0.43, 5.65, 22.469], [9.015, 6.32, 15.434], [3.928, 4.39, 20.891], [0.431, 0.394, 22.459], [1.949, 0.386, 18.863], [10.24, 0.26, 17.044], [2.344, 6.357, 15.309], [0.429, 4.392, 20.889], [5.68, 4.358, 22.844], [7.431, 4.392, 20.89], [0.429, 8.146, 17.164], [0.43, 1.869, 21.08], [9.183, 9.603, 22.824], [2.179, 6.8, 22.889], [0.445, 2.875, 17.411], [3.93, 7.114, 21.074], [0.429, 7.113, 21.072], [9.18, 8.229, 21.356], [6.991, 6.103, 17.56], [9.18, 3.185, 19.305], [2.182, 2.982, 21.376], [9.181, 1.542, 22.898], [7.43, 7.113, 21.073], [7.432, 1.868, 21.081], [2.156, 1.302, 15.736], [7.33, 0.759, 17.649], [0.444, 4.419, 18.722], [5.683, 1.543, 22.898], [2.181, 9.605, 22.824], [0.524, 5.558, 16.914], [1.429, 3.532, 14.468], [3.926, 9.639, 20.871], [5.743, 2.187, 17.127], [9.878, 9.64, 15.168], [2.347, 1.352, 13.271], [3.902, 3.104, 14.776], [9.243, 0.44, 19.314], [4.127, 0.836, 17.756], [3.865, 6.406, 14.114], [5.602, 8.971, 10.84], [1.264, 6.66, 11.779], [5.498, 6.905, 15.031], [7.275, 4.773, 15.43], [5.361, 1.536, 14.893], [7.448, 7.93, 14.03], [3.858, 10.382, 15.584], [7.894, 0.97, 14.473]]}, "run_times": ["melt and quench of 2 cells with the learned potential PET-MAD, 64 runs (159 atoms): 3,221 to 5,228 s each on 4 vCPUs (AMD EPYC, Intel Xeon).", "r²SCAN relaxation, 124 runs (159 atoms): 97 to 925 s each on 16 vCPUs (AMD EPYC, Intel Xeon).", "HSE06 single point, 4 runs (159 atoms): 355 to 766 s each on 16 vCPUs (AMD EPYC, Intel Xeon)."]}